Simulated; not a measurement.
{"step": "Ni(iPr-amd)* → Ni* + iPr-amd*", "abbreviations": {"iPr-amd": "N,N'-diisopropylacetamidinate, C8H17N2"}, "face": "δ-Ni₂Si(100)", "about": "Part of a network of reactions for the thermal atomic layer deposition of Ni2Si on itself. The slab was cut from the crystal at rev-vdW-DF2's lattice (a = 5.016, b = 3.715, c = 7.040 Å), and is 6.9 Å thick, with its lowest 44% of atoms held and Ni outermost. In rev-vdW-DF2 it had the lowest surface energy, by only 1 to 3%, of 57 endings of 9 low-index faces that aren't polar, each in its smallest cell, at chemical potentials midway between those of the film's equilibria with its two neighbouring solids. In rev-vdW-DF2's tests of this slab with Cl, CO and an adatom, a finer k-mesh than the energies' moved an energy of adsorption by up to 0.007 eV (0.5%), a wider cell (where the site was the same) by 0.009 eV (0.7%), and more held layers by 0.07 eV (5.0%), where the percentages are of those energies' mean size. The film is taken to be this form of the crystal, though it may grow in another, or be amorphous.", "method": "Plane-wave PAW DFT in our DFT code. rev-vdW-DF2 made the structures and vibrations, from starts that learned potentials proposed, and r²SCAN+rVV10, optB88-vdW and RPBE are single points on those structures. optB88-vdW is close kin to rev-vdW-DF2, so their agreement shows little, and RPBE has no dispersion, so it binds large fragments too weakly. A star marks what is adsorbed. Each fragment is alone in its cell on a clean face, where a film that grows is crowded and rough. Energies are electronic, with no zero-point energy unless they say so. The slab is Ni72Si36, with its lowest 48 atoms held, in a cell of 1.57 nm² by 25 Å, with a dipole correction. Its k-mesh is 2×2 shifted for structures and 2×2 shifted for energies, which are extrapolated from a Gaussian smearing of 0.2 eV. Each energy had a search for lower electronic states. rev-vdW-DF2's also tested for a magnet, and the other methods have spin only where it found one. Wavenumbers are with the slab held still, so by the reduced mass the stretch of a bond to one of its atoms is too low, by up to about half where that atom is much the lighter. Reactants and products are each at their lowest found, and apart, from runs that aren't among those timed here. Atoms count as bonded within 1.22 times the sum of their covalent radii plus 0.1 Å, and hollows of different stacking aren't told apart.", "search": "The learned potential PET-MAD began 32 scans, and refined the lowest, which it also tried at 24 other places. Another learned potential climbed from 32 copies of the lowest tops. DFT tried 1 of the lowest paths, and a lower one may exist. Moves between sites and conformers are taken to be faster than the step. One calculator jumped between all these structures, which is the likely cause of any warning on its trajectory's energy.", "known_errors": ["Against 15 barriers of small molecules on Ru, Rh, Ir and NiAl, derived from measurements (three are those of functionals that match molecular beams, one of them RPBE), the mean absolute error was 0.41 eV (46% of the mean size) in rev-vdW-DF2, 0.50 (55%) in r²SCAN+rVV10, 0.35 (39%) in optB88-vdW and 0.16 (18%) in RPBE. On average rev-vdW-DF2 put the 7 from the gas 0.56 eV (77%) too low, the 5 splittings on the surface 0.29 eV (31%) too low and the 3 recombinations 0.28 eV (22%) too high. In rev-vdW-DF2, 29 differences between them of over 0.2 eV (0.87 on average) were 58% off, and 86% had the right sign. So rev-vdW-DF2 missed our pass mark (0.2 eV and 25%, with differences under 50% off and 85% right in sign). RPBE met it. Trends between faces are barely tested. No measured case had a halogen, a precursor or a large ligand, or was on Mo or a silicide.", "In all 26 whole reactions that were checked against tabulated enthalpies (of metal halides, carbonyls and RuO₄), all four methods put the way from the gaseous precursor to the film too far uphill, by a mean 1.6 to 1.9 eV a molecule (47% to 57% of the mean size). Their spread doesn't show this error, and how it's shared among the steps is unknown.", "A random 162 steps were searched again on PET-MAD alone, about three times as hard and from another seed. In rev-vdW-DF2 its top was over 0.1 eV lower (about 14% of a typical barrier) in 24, and that much higher in 11. Only 10 of the lower ones were converged saddles that lead to the products, and those were at most 0.5 eV lower.", "As a test of the program alone, VASP made r²SCAN+rVV10 single points on the same structures for 1099 steps of smaller fragments without spin. Its barriers differed from our DFT code's by a mean 0.004 eV (0.6% of their mean size), and by at most 0.03."], "outcome": "The top is a saddle that was converged on DFT's forces, with a negative curvature along its mode. DFT relaxations from its two sides gave the structures before and after it. Those could stop at 0.05 eV/Å, so either may be a shelf and no true minimum.", "top_above_the_reactants_eV": {"rev-vdW-DF2": 0.52, "r²SCAN+rVV10": 0.58, "optB88-vdW": 0.52, "RPBE": 0.19, "range": "0.39 eV, 86% of their mean size (0.06 eV without RPBE)"}, "reaction_energy_eV": {"rev-vdW-DF2": 0.05, "r²SCAN+rVV10": 0.2, "optB88-vdW": -0.04, "RPBE": -0.25, "range": "0.45 eV, 333% of their mean size (0.24 eV without RPBE)", "signs": "differ"}, "rates": {"about": "By transition-state theory, at kT/h over the highest in free energy of the top and the two sides, with no tunnelling, diffusion or count of equivalent paths. Where two fragments meet, a constant is per site, and is to be multiplied by both coverages. The adsorbate's atoms vibrate harmonically on a rigid slab, with imaginary modes and those under 50 cm⁻¹ raised to that, which understates the entropy of what is loosely bound.", "°C": [200, 300, 400], "forward": {"rev-vdW-DF2_zero_point_change_to_the_top_eV": -0.01, "rev-vdW-DF2_prefactor_over_the_top_at_300_°C_per_s": "6.6e+12", "log10_rate_constant_per_s": {"rev-vdW-DF2": [7.4, 8.3, 9.0], "r²SCAN+rVV10": [6.7, 7.8, 8.6], "optB88-vdW": [7.4, 8.4, 9.1], "RPBE": [10.9, 11.2, 11.5], "range": [4.2, 3.4, 2.9], "range_without_RPBE": [0.7, 0.6, 0.5]}}, "backward": {"rev-vdW-DF2_zero_point_change_to_the_top_eV": -0.02, "rev-vdW-DF2_prefactor_over_the_top_at_300_°C_per_s": "3.2e+12", "log10_rate_constant_per_s": {"rev-vdW-DF2": [7.7, 8.5, 9.1], "r²SCAN+rVV10": [8.6, 9.3, 9.8], "optB88-vdW": [6.8, 7.8, 8.5], "RPBE": [8.0, 8.8, 9.3], "range": [1.8, 1.5, 1.3], "range_without_RPBE": [1.8, 1.5, 1.3]}}}, "in_rev-vdW-DF2": {"apart": {"Ni(iPr-amd)*": "Ni to 4 Ni and 3 Si; N to 1 Ni and 1 Si", "Ni*": "Ni to 4 Ni and 3 Si", "iPr-amd*": "N to 1 Ni; N to 1 Ni and 1 Si"}, "along_the_path": {"before": {"eV_against_the_top_on_the_structures_mesh": -0.39, "parting_Ni1–N18_Å": 1.96, "bonded": "Ni to 3 Ni and 2 Si; N to 1 Ni (×2)"}, "top": {"eV_against_the_top_on_the_structures_mesh": 0.0, "parting_Ni1–N18_Å": 2.84, "bonded": "Ni to 4 Ni and 2 Si; N to 1 Ni (×2)"}, "after": {"eV_against_the_top_on_the_structures_mesh": -0.15, "parting_Ni1–N18_Å": 3.86, "bonded": "Ni to 4 Ni and 3 Si; N to 1 Ni (×2)"}}, "at_the_top": {"bonds_to_the_slab_Å": {"Ni1–Si(s)": [2.24, 2.27], "Ni1–Ni(s)": [2.44, 2.56, 2.69, 2.72], "N7–Ni(s)": [1.93], "N18–Ni(s)": [1.96]}, "own_bonds_Å": {"C2–C6": 1.53, "C6–N7": 1.33, "N7–C8": 1.49, "C8–C10": 1.53, "C8–C14": 1.53, "C6–N18": 1.37, "N18–C19": 1.5, "C19–C21": 1.53, "C19–C25": 1.53}, "bader_charge_e": -0.46, "bader_charges_e": {"Ni1": -0.04, "C2": 0.02, "C6": 0.97, "N7": -1.08, "C8": 0.34, "C10": 0.01, "C14": 0.01, "N18": -1.04, "C19": 0.33, "C21": 0.01, "C25": 0.01}, "work_function_eV": {"clean": 4.96, "with_it": 4.01}, "d_band_centre_of_the_bonded_atoms_when_clean_eV": -1.59, "largest_move_of_a_slab_atom_Å": 0.28, "wavenumbers_cm-1": "58i 44 59 69 80 119 129 145 159 162 180 182 204 208 223 228 254 272 299 311 348 393 404 454 459 480 526 567 630 798 811 865 895 896 906 920 922 993 1001 1006 1085 1102 1105 1110 1147 1156 1274 1292 1293 1327 1333 1340 1348 1354 1356 1362 1394 1401 1402 1412 1423 1427 1432 1434 1437 1456 1472 2803 2845 2907 2923 2952 2955 2958 2965 2973 2980 2992 3006 3007 3012 3019 3037 3074", "structure_Å": "Ni1 0.00 0.00 0.38; C2 1.85 2.82 3.95; H3 1.20 2.42 4.75; H4 2.86 2.44 4.11; H5 1.89 3.91 4.07; C6 1.35 2.47 2.55; N7 0.41 3.23 1.99; C8 -0.28 4.21 2.87; H9 -0.13 3.89 3.91; C10 -1.79 4.18 2.67; H11 -2.17 3.15 2.67; H12 -2.28 4.74 3.48; H13 -2.09 4.64 1.71; C14 0.29 5.63 2.74; H15 1.38 5.65 2.90; H16 0.09 6.04 1.74; H17 -0.19 6.30 3.47; N18 1.93 1.39 1.93; C19 2.48 0.36 2.87; H20 2.07 0.56 3.86; C21 4.01 0.38 2.97; H22 4.41 1.38 3.18; H23 4.46 0.03 2.03; H24 4.35 -0.30 3.77; C25 2.00 -1.04 2.51; H26 2.53 -1.47 1.65; H27 2.15 -1.72 3.37; H28 0.91 -1.05 2.29; Ni(s) -0.40 -0.53 -1.96; Ni(s) 0.88 1.56 -1.45; Si(s) -1.34 1.54 -0.62; Si(s) 1.85 -0.52 -0.78; Ni(s) -2.48 -0.48 -0.62; Ni(s) 0.53 -2.42 -0.66; Ni(s) -0.02 3.34 0.11; Ni(s) 2.76 1.43 0.16"}}, "notes": ["Whatever has over nine atoms other than H is in a wider cell than the rest. Each energy is taken against its own cell's clean slab."], "run_times": ["a search for a fragment's poses with the learned potential PET-MAD (136 atoms): 1,769 s on 16 vCPUs (Intel Xeon).", "a search for a step's saddles with the learned potential PET-MAD (136 atoms): 3,587 s on 16 vCPUs (AMD EPYC).", "rev-vdW-DF2 search for a saddle and its ends in our DFT code, with the learned potential PET-MAD choosing the steps (136 atoms): 1,245 s on 16 vCPUs (AMD EPYC).", "rev-vdW-DF2 relaxation of a slab in our DFT code (108 atoms): 70 s on 16 vCPUs (AMD EPYC).", "rev-vdW-DF2 single point on a slab in our DFT code, with a search for lower electronic states, 3 runs (108 to 136 atoms): 65 to 1,622 s each on 16 vCPUs (AMD EPYC, Intel Xeon).", "r²SCAN+rVV10 single point on a slab in our DFT code, with a search for lower electronic states, 2 runs (108 to 136 atoms): 272 to 302 s each on 16 vCPUs (AMD EPYC).", "optB88-vdW single point on a slab in our DFT code, with a search for lower electronic states, 2 runs (108 to 136 atoms): 76 to 268 s each on 16 vCPUs (AMD EPYC, Intel Xeon).", "RPBE single point on a slab in our DFT code, with a search for lower electronic states, 2 runs (108 to 136 atoms): 70 to 106 s each on 16 vCPUs (AMD EPYC, Intel Xeon).", "searches for saddles and their ends with a learned potential, and not DFT (136 atoms): 62 s on one shared H100.", "rev-vdW-DF2 force constants of an adsorbate by finite differences in our DFT code, 5 runs (136 atoms): 1,130 to 4,076 s each on 16 vCPUs (AMD EPYC, Intel Xeon)."]}